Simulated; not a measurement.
{"formula": "CaNiSc4O8", "space_group": "R3m", "property": "band gap and magnetic moments under pressure", "method": {"name": "r²SCAN+U (U = 2.4 eV on Ni), from cells of slightly less and more volume with the shape and atoms relaxed, at 0 K", "program": "dft", "known_error": "In our tests of r²SCAN on nine mostly stiff crystals without moments, the gap's dE/d ln V was on average 1.0 eV from the measured one and its dE/dP 7 meV per GPa, though a soft crystal's error per GPa can be many times that, and those tests say nothing of a magnet's slopes."}, "notes": ["The remaining notes are on the crystal's structure and ground state.", "In our tests on oxides of divalent Mn or Ni, the gap in r²SCAN with a U was mostly too narrow, by up to 1.8 eV.", "r²SCAN+U can choose the wrong magnetic order, or give one to a crystal that really has none."], "caution": "Some of these results are doubtful; see the notes after them.", "values": {"gap_slope_with_pressure_meV_per_GPa": -6.2, "gap_slope_with_log_volume_eV": 0.95, "least_direct_gap_slope_with_log_volume_eV": 0.84, "log_moment_slope_with_log_volume": 0.01, "hydrostatic_bulk_modulus_GPa": 153}, "structure": {"cell": {"a": 6.331, "c": 15.156}, "sites": [["Ca", "3a", 0, 0, 0], ["Ni", "3a", 0, 0, 0.3758], ["Sc", "3a", 0, 0, 0.7541], ["Sc", "9b", 0.1633, 0.8367, 0.2119], ["O", "3a", 0, 0, 0.1429], ["O", "3a", 0, 0, 0.6202], ["O", "9b", 0.159, 0.841, 0.4647], ["O", "9b", 0.188, 0.812, 0.9546]], "relaxed_in": "r²SCAN+U (U = 2.4 eV on Ni)", "starting_structure": "a calculated one from the Alexandria database"}, "ground_state": {"method": "r²SCAN+U", "program": "dft", "energy_above_hull_meV_per_atom": 83, "band_gap_eV": 4.12, "magnetic_order": "antiferromagnetic"}, "notes_on_the_results": {"notes": ["With 2% less and more volume (steps of 0.02 in ln V), and the shape and atoms relaxed, in the same magnetic order, the pressure changes by +3.19 and −2.93 GPa, which is a bulk modulus of 153 GPa. Each 1% of volume changes a by 0.29% and c by 0.41%.", "The r²SCAN+U gap changes by −22 meV when squeezed and by +16 meV when stretched, so dE/d ln V is 0.95 eV and dE/dP is −6.2 meV per GPa.", "The least direct gap changes by −19 meV when squeezed and by +14 meV when stretched, so its dE/d ln V is 0.84 eV and its dE/dP is −5.5 meV per GPa.", "The integral of the spin density's size, which is 0.15 μB per atom, changes by −0.01% when squeezed and by +0.01% when stretched, so d ln m/d ln V is 0.01.", "A slope of under 1 eV in the volume is within the method's error, so even its sign is unsure."]}, "run_times": {"this_property": ["r²SCAN+U relaxation in a fixed cell, 5 runs (28 atoms, 108 k-points, spin-polarised): from 18 s (2 steps) to 39 s (5 steps) on 16 vCPUs, summing to 2.4 min.", "r²SCAN+U single point with band energies, 3 runs (28 atoms, 108 k-points, bands at 21 k-points, spin-polarised): 22 to 30 s each on 16 vCPUs (AMD EPYC), summing to 74 s.", "Together these used 59 vCPU-minutes."]}}